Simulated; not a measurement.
{"subject": "A step of wet etching: the Si–N bond of Si(OH)₃–NHSiH₃, attacked in water by water, helped by acetic acid, with 3 further water molecules", "context": "The cluster is a free molecule that stands for one site of silicon nitride, with no lattice to hold it. The etchant is met in etchants and developers with acetic acid. Clusters and etchants are crossed systematically, so this needn't be a workable etch, and one step's rate isn't a film's etch rate.", "cluster_smiles": "O[Si:1](O)(O)[NH:2][SiH3]", "etchant_smiles": "[OH2:3].CC(O)=O", "numbered_atoms": "1 is the centre, 2 leaves it, and 3 or an atom like it attacks. Protons on N, O, S and halogens are free to move, so the names are of the starting forms.", "total_charge": 0, "method": {"search": "A learned potential (OrbMol-v2), with a correction for the solvent that we fitted to DFT, searched at random for the complexes, intermediates and saddles, with protons passing directly or by way of the other molecules. It kept only paths on which the named etchant breaks the named bond, though a water may bind the centre too, and which leave the cluster's other bonds whole. So an attack by another of the molecules, on another bond or on a capping group may be faster. Most of that search ran on a quicker network that we taught to copy the potential, which then refined the lowest. All structures are closed shells, so no path by way of radicals, or of the solid's own electrons and holes, was searched.", "structures_and_vibrations": "B3LYP-D4 in PySCF, in a C-PCM continuum of water with SMD's radii (but at least 2 Å for metals), then converged the lowest candidates, followed each saddle downhill to both its ends by relaxations in short steps, and gave the vibrations, by differences of its forces. Its basis is def2-SVP on H to F, and def2-TZVP on heavier atoms without the main groups' f functions, with diffuse functions on N, chalcogens and halogens. Every structure, vibration and energy here is from DFT or beyond. ", "energies": "Final energies are single points by PySCF, in the def2-TZVPD basis with density fitting, in SMD's continuum of water at 25 °C, with SMD18's radii for Br and I and at least 2 Å for each metal. Elements past Kr have def2's scalar-relativistic core potentials, and there is no other relativity, no spin–orbit coupling and no counterpoise correction. The second continuum is C-PCM, with 1.2 times the van der Waals radii (1.32 Å for H, and at least 2.4 Å for metals) and no surface tensions. The values in a vacuum are on the same structures. There most ions with two or more negative charges don't bind their last electrons, which only the basis holds in. CCSD(T) is a composite estimate of its basis limit in a vacuum, with ωB97M-V's solvation energy added: Hartree–Fock in quadruple zeta, MP2's correlation extrapolated from triple and quadruple zeta (both by PySCF), and Psi4's DLPNO-CCSD(T) less its local MP2 in triple zeta, with its normal cut-offs, but for a tight one on pairs and looser ones on triples. The bases are jun-cc-pV(n+d)Z for H, B to F and Al to Cl, cc-pwCVnZ for the d block, and aug-cc-pwCVnZ less its highest diffuse shell for the heavier p block, with core potentials from Cu on. The d block's outer cores and the heavier p block's d shells are correlated, and other cores are frozen. On 14 small reactions of ours, the local approximation was 0.014 eV (0.6% of their mean size) from canonical CCSD(T) on average, and at most 0.04 eV (3%), and bound every complex a little too weakly.", "charges_and_bond_orders": "Charges, Wiberg's bond orders (both in intrinsic atomic orbitals) and frontier levels are ωB97M-V's in SMD. Atoms are numbered by their lines in that point's own structure, and angles are in degrees.", "free_energies": "A free energy adds to each method's energy the zero-point and thermal terms of a rigid rotor and harmonic oscillator, with Grimme's free-rotor entropy for soft modes, at 1 mol/L. Each state is the lowest arrangement that was found for it, with no symmetry number or entropy of conformers, so values are for one bond. Changes of conformer and of hydrogen bonds, the moves of protons away from an intermediate's centre or within the reactants' and products' complexes, and a metal's uptake of water are all taken to be fast.", "barriers_and_rates": "The barrier is the largest rise in free energy along the path, from the separate reactants, their complex, or any intermediate that is reached before that rise's top. B3LYP-D4, with estimated thermal terms, judges which minima off the path are so reached. But where such a minimum seemed deep enough to raise the barrier, and its way in lay within about 30 kJ/mol of that top, ωB97M-V at 25 °C settles it for all methods. Every method's barrier is along the path that is lowest by ωB97M-V, which needn't be its own lowest. Rates are Eyring's, with no tunnelling or recrossing. The continuum is that of pure water at 25 °C at every temperature, which is a rough stand-in for a hot or concentrated bath, and its own entropy is counted in the energy. Bringing molecules together costs a gas's entropy here, so a barrier from the separate reactants probably grows too fast with temperature, by roughly 15 kJ/mol in 100 K, and these rates give no reliable activation energy."}, "known_errors": "These calculations missed their check against measurements, in every method. On 31 measured rates of molecules in water, ωB97M-V's barriers are 13 kJ/mol (17%) off on average, which is over a hundredfold in rate. It orders 49 of 53 clearly different pairs of molecules' rates rightly, but its differences are about as far off as the measured ones are large. Against 19 etch rates of Si, Ge and their compounds, each taken as one site's barrier, it's 27 kJ/mol (30%) off, and orders only 16 of 21 clear pairs rightly, so it doesn't predict selectivities. Its 22 activation energies are 30 kJ/mol (51%) too low on average. No molecule tested an oxidation, fluoride's attack on Si, or any bond of Si or Ge but Si–O, and nothing tested HfO₂, ZrO₂, a low-k film or any III–V compound but AlN. For Si–N bonds, ωB97M-V's barriers are 38 kJ/mol (40%) too low on average against six etch rates of silicon nitride, and they wrongly make it faster than silica in dilute HF. Water's own path also runs in such a bath, so a barrier above water's doesn't mean that this etchant slows the step. In our own tests, three new searches in place of the one, with an earlier and less thorough way of following them up, moved 102 barriers by 4 kJ/mol (6%) on average, 13 of them by over 10, and by at most 26. Converging and vibrating the structures again in a triple-zeta basis on every atom moved 21 smaller cases' barriers by 1.2 kJ/mol (1.4%) on average, and by at most 4. The forces leave out the grid's response. Adding it, on a finer grid, moved 34 structures' free energies by 0.3 kJ/mol on average (0.4% of a typical barrier), and by at most 3.", "separate_reactants": {"about": "The zero of every level is the cluster alone at 1 mol/L, and the etchant together with its waters at 1 mol/L, each in the continuum. The etchant's waters are arranged as in a further search, for forms with fewer hydrogen bonds, whose softer vibrations lower the free energy. ", "cluster": {"centre": "Si2", "centre's_charge": 1.91, "centre's_neighbours": [{"atoms": "Si2–N5", "group": "NH(Si), which leaves", "length_ang": 1.702, "bond_order": 0.78, "charge": -1.22, "hydrogen_bonds_accepted": 0}, {"atoms": "Si2–O1", "group": "OH", "length_ang": 1.643, "bond_order": 0.74, "charge": -0.91, "hydrogen_bonds_accepted": 0, "angle_from_the_leaving_atom": 114}, {"atoms": "Si2–O3", "group": "OH", "length_ang": 1.643, "bond_order": 0.74, "charge": -0.91, "hydrogen_bonds_accepted": 0, "angle_from_the_leaving_atom": 103}, {"atoms": "Si2–O4", "group": "OH", "length_ang": 1.643, "bond_order": 0.74, "charge": -0.91, "hydrogen_bonds_accepted": 0, "angle_from_the_leaving_atom": 115}], "highest_filled_eV": -9.897, "lowest_empty_eV": 0.642}, "etchant_with_its_waters": {"molecules": "C₂H₄O₂ + 4 H₂O", "highest_filled_eV": -10.804, "imaginary_modes_counted_as_real_per_cm": ["11i"]}}, "mechanism": "associative: the centre takes a new group, and the bond breaks afterwards", "lowest_path_found": [{"point": "the reactants' complex", "molecules": "Si₂H₇NO₃ + C₂H₄O₂ + 4 H₂O", "free_energy_at_25_C_kJ_per_mol": {"ωB97M-V": 17.1, "PBE0-D3(BJ)": 10.7, "r²SCAN-D4": 9.7, "LC-ωPBE-D3(BJ)": 19.6, "ωB97M-V in C-PCM": 16.7}, "energy_without_thermal_terms_by_ωB97M-V_kJ_per_mol": -59.0, "centre": "Si2", "centre's_charge": 1.89, "centre's_neighbours": [{"atoms": "Si2–N5", "group": "NH(Si), which leaves", "length_ang": 1.703, "bond_order": 0.79, "charge": -1.2, "hydrogen_bonds_accepted": 0}, {"atoms": "Si2–O1", "group": "OH", "length_ang": 1.657, "bond_order": 0.71, "charge": -0.89, "hydrogen_bonds_accepted": 1, "angle_from_the_leaving_atom": 114}, {"atoms": "Si2–O3", "group": "OH", "length_ang": 1.634, "bond_order": 0.77, "charge": -0.93, "hydrogen_bonds_accepted": 0, "angle_from_the_leaving_atom": 111}, {"atoms": "Si2–O4", "group": "OH", "length_ang": 1.643, "bond_order": 0.73, "charge": -0.91, "hydrogen_bonds_accepted": 1, "angle_from_the_leaving_atom": 104}]}, {"point": "saddle 1", "what": "Between the two ends of its descents, Si2–O14 forms.", "unstable_mode_per_cm": "141i", "that_mode_mostly_changes": ["Si2–O14"], "free_energy_at_25_C_kJ_per_mol": {"ωB97M-V": 53.1, "PBE0-D3(BJ)": 51.7, "r²SCAN-D4": 45.0, "LC-ωPBE-D3(BJ)": 56.0, "ωB97M-V in C-PCM": 53.8}, "energy_without_thermal_terms_by_ωB97M-V_kJ_per_mol": -26.3, "centre": "Si2", "centre's_charge": 1.87, "centre's_neighbours": [{"atoms": "Si2–N5", "group": "NH₂(Si), which leaves", "length_ang": 1.871, "bond_order": 0.5, "charge": -0.96, "hydrogen_bonds_accepted": 0}, {"atoms": "Si2–O1", "group": "OH", "length_ang": 1.625, "bond_order": 0.78, "charge": -0.92, "hydrogen_bonds_accepted": 0, "angle_from_the_leaving_atom": 94}, {"atoms": "Si2–O3", "group": "OH", "length_ang": 1.642, "bond_order": 0.75, "charge": -0.91, "hydrogen_bonds_accepted": 0, "angle_from_the_leaving_atom": 94}, {"atoms": "Si2–O4", "group": "OH", "length_ang": 1.62, "bond_order": 0.79, "charge": -0.94, "hydrogen_bonds_accepted": 0, "angle_from_the_leaving_atom": 98}, {"atoms": "Si2–O14", "group": "OH₂", "length_ang": 2.329, "bond_order": 0.21, "charge": -0.75, "hydrogen_bonds_accepted": 0, "angle_from_the_leaving_atom": 176}]}, {"point": "intermediate 1", "what": "an adduct", "molecules": "Si₂H₁₀NO₄⁺ + C₂H₃O₂⁻ + 3 H₂O", "free_energy_at_25_C_kJ_per_mol": {"ωB97M-V": 34.5, "PBE0-D3(BJ)": 30.0, "r²SCAN-D4": 23.1, "LC-ωPBE-D3(BJ)": 33.8, "ωB97M-V in C-PCM": 33.5}, "energy_without_thermal_terms_by_ωB97M-V_kJ_per_mol": -51.0, "centre": "Si2", "centre's_charge": 1.85, "centre's_neighbours": [{"atoms": "Si2–N5", "group": "NH₂(Si), which leaves", "length_ang": 1.971, "bond_order": 0.42, "charge": -0.93, "hydrogen_bonds_accepted": 0}, {"atoms": "Si2–O1", "group": "OH", "length_ang": 1.666, "bond_order": 0.71, "charge": -0.92, "hydrogen_bonds_accepted": 0, "angle_from_the_leaving_atom": 87}, {"atoms": "Si2–O3", "group": "OH", "length_ang": 1.646, "bond_order": 0.74, "charge": -0.93, "hydrogen_bonds_accepted": 0, "angle_from_the_leaving_atom": 87}, {"atoms": "Si2–O4", "group": "OH", "length_ang": 1.652, "bond_order": 0.74, "charge": -0.94, "hydrogen_bonds_accepted": 0, "angle_from_the_leaving_atom": 88}, {"atoms": "Si2–O12", "group": "OH₂", "length_ang": 1.854, "bond_order": 0.46, "charge": -0.73, "hydrogen_bonds_accepted": 0, "angle_from_the_leaving_atom": 178}]}, {"point": "saddle 2", "what": "Between the two ends of its descents, H29 moves from O12 to O10.", "unstable_mode_per_cm": "716i", "that_mode_mostly_changes": ["O12–H29", "O10–H29"], "free_energy_at_25_C_kJ_per_mol": {"ωB97M-V": 26.4, "PBE0-D3(BJ)": 22.4, "r²SCAN-D4": 14.3, "LC-ωPBE-D3(BJ)": 25.7, "ωB97M-V in C-PCM": 23.8}, "energy_without_thermal_terms_by_ωB97M-V_kJ_per_mol": -49.9, "note": "By ωB97M-V, with the thermal terms, it lies under a neighbouring minimum, and so is no barrier from that side.", "centre": "Si2", "centre's_charge": 1.85, "centre's_neighbours": [{"atoms": "Si2–N5", "group": "NH₂(Si), which leaves", "length_ang": 2.004, "bond_order": 0.4, "charge": -0.94, "hydrogen_bonds_accepted": 0}, {"atoms": "Si2–O1", "group": "OH", "length_ang": 1.673, "bond_order": 0.7, "charge": -0.93, "hydrogen_bonds_accepted": 0, "angle_from_the_leaving_atom": 86}, {"atoms": "Si2–O3", "group": "OH", "length_ang": 1.655, "bond_order": 0.72, "charge": -0.93, "hydrogen_bonds_accepted": 0, "angle_from_the_leaving_atom": 86}, {"atoms": "Si2–O4", "group": "OH", "length_ang": 1.659, "bond_order": 0.73, "charge": -0.94, "hydrogen_bonds_accepted": 0, "angle_from_the_leaving_atom": 86}, {"atoms": "Si2–O12", "group": "OH", "length_ang": 1.794, "bond_order": 0.52, "charge": -0.8, "hydrogen_bonds_accepted": 1, "angle_from_the_leaving_atom": 178}], "other_changing_bonds": [{"atoms": "O10–H29", "length_ang": 1.207, "bond_order": 0.42}, {"atoms": "O12–H29", "length_ang": 1.209, "bond_order": 0.41}]}, {"point": "intermediate 2", "what": "an adduct", "molecules": "Si₂H₉NO₄ + C₂H₄O₂ + 3 H₂O", "free_energy_at_25_C_kJ_per_mol": {"ωB97M-V": 26.6, "PBE0-D3(BJ)": 27.2, "r²SCAN-D4": 20.6, "LC-ωPBE-D3(BJ)": 28.9, "ωB97M-V in C-PCM": 24.2}, "energy_without_thermal_terms_by_ωB97M-V_kJ_per_mol": -56.8, "centre": "Si2", "centre's_charge": 1.85, "centre's_neighbours": [{"atoms": "Si2–N5", "group": "NH₂(Si), which leaves", "length_ang": 2.04, "bond_order": 0.37, "charge": -0.94, "hydrogen_bonds_accepted": 0}, {"atoms": "Si2–O1", "group": "OH", "length_ang": 1.681, "bond_order": 0.69, "charge": -0.93, "hydrogen_bonds_accepted": 0, "angle_from_the_leaving_atom": 84}, {"atoms": "Si2–O3", "group": "OH", "length_ang": 1.663, "bond_order": 0.71, "charge": -0.93, "hydrogen_bonds_accepted": 0, "angle_from_the_leaving_atom": 84}, {"atoms": "Si2–O4", "group": "OH", "length_ang": 1.665, "bond_order": 0.72, "charge": -0.94, "hydrogen_bonds_accepted": 0, "angle_from_the_leaving_atom": 85}, {"atoms": "Si2–O12", "group": "OH", "length_ang": 1.75, "bond_order": 0.58, "charge": -0.87, "hydrogen_bonds_accepted": 1, "angle_from_the_leaving_atom": 177}]}, {"point": "saddle 3", "what": "Between the two ends of its descents, Si2–N5 breaks.", "unstable_mode_per_cm": "175i", "that_mode_mostly_changes": ["Si2–N5"], "free_energy_at_25_C_kJ_per_mol": {"ωB97M-V": 30.4, "PBE0-D3(BJ)": 32.4, "r²SCAN-D4": 25.5, "LC-ωPBE-D3(BJ)": 36.3, "ωB97M-V in C-PCM": 27.4}, "energy_without_thermal_terms_by_ωB97M-V_kJ_per_mol": -48.5, "centre": "Si2", "centre's_charge": 1.88, "centre's_neighbours": [{"atoms": "Si2–N5", "group": "NH₂(Si), which leaves", "length_ang": 2.364, "bond_order": 0.23, "charge": -0.97, "hydrogen_bonds_accepted": 0}, {"atoms": "Si2–O1", "group": "OH", "length_ang": 1.658, "bond_order": 0.72, "charge": -0.91, "hydrogen_bonds_accepted": 0, "angle_from_the_leaving_atom": 85}, {"atoms": "Si2–O3", "group": "OH", "length_ang": 1.649, "bond_order": 0.73, "charge": -0.92, "hydrogen_bonds_accepted": 0, "angle_from_the_leaving_atom": 80}, {"atoms": "Si2–O4", "group": "OH", "length_ang": 1.651, "bond_order": 0.74, "charge": -0.94, "hydrogen_bonds_accepted": 0, "angle_from_the_leaving_atom": 80}, {"atoms": "Si2–O12", "group": "OH", "length_ang": 1.704, "bond_order": 0.63, "charge": -0.88, "hydrogen_bonds_accepted": 1, "angle_from_the_leaving_atom": 177}]}, {"point": "the products' complex", "molecules": "SiH₄O₄ + C₂H₃O₂⁻ + SiH₆N⁺ + 3 H₂O", "free_energy_at_25_C_kJ_per_mol": {"ωB97M-V": -17.3, "PBE0-D3(BJ)": -27.1, "r²SCAN-D4": -31.0, "LC-ωPBE-D3(BJ)": -17.2, "ωB97M-V in C-PCM": -14.7}, "energy_without_thermal_terms_by_ωB97M-V_kJ_per_mol": -93.3, "centre": "Si2", "centre's_charge": 1.93, "centre's_neighbours": [{"atoms": "Si2–N5", "group": "NH₃(Si), which leaves", "length_ang": 3.899, "bond_order": 0, "charge": -0.8, "hydrogen_bonds_accepted": 0}, {"atoms": "Si2–O1", "group": "OH", "length_ang": 1.643, "bond_order": 0.74, "charge": -0.92, "hydrogen_bonds_accepted": 0}, {"atoms": "Si2–O3", "group": "OH", "length_ang": 1.643, "bond_order": 0.73, "charge": -0.93, "hydrogen_bonds_accepted": 1}, {"atoms": "Si2–O4", "group": "OH", "length_ang": 1.628, "bond_order": 0.77, "charge": -0.95, "hydrogen_bonds_accepted": 0}, {"atoms": "Si2–O12", "group": "OH", "length_ang": 1.632, "bond_order": 0.77, "charge": -0.96, "hydrogen_bonds_accepted": 0}]}], "barrier": {"at_25_C_kJ_per_mol": {"ωB97M-V": 53.1, "PBE0-D3(BJ)": 51.7, "r²SCAN-D4": 45.0, "LC-ωPBE-D3(BJ)": 56.0, "ωB97M-V in C-PCM": 53.8}, "range_over_the_methods_kJ_per_mol": 11.0, "that_range_as_percent_of_ωB97M-V's_barrier": 21, "by_ωB97M-V_it_runs": "from the separate reactants to saddle 1", "its_parts_by_ωB97M-V_kJ_per_mol": {"energy_in_a_vacuum": -36.9, "the_continuum": 10.5, "zero_point_energy": 16.6, "thermal_enthalpy": -5.9, "minus_T_times_entropy": 68.7}, "the_same_rise_by_the_structures'_B3LYP-D4_kJ_per_mol": 50.8}, "rates": [{"celsius": 25, "barrier_by_ωB97M-V_kJ_per_mol": 53.1, "log10_of_the_rate_per_second_with_1_mol_per_L_of_etchant": {"ωB97M-V": 3.5, "PBE0-D3(BJ)": 3.7, "r²SCAN-D4": 4.9, "LC-ωPBE-D3(BJ)": 3.0, "ωB97M-V in C-PCM": 3.4}, "log10_of_the_dilute_rate_constant_from_the_separate_reactants_by_ωB97M-V_L_per_mol_s": 3.5}, {"celsius": 80, "barrier_by_ωB97M-V_kJ_per_mol": 65.6, "log10_of_the_rate_per_second_with_1_mol_per_L_of_etchant": {"ωB97M-V": 3.2, "PBE0-D3(BJ)": 3.4, "r²SCAN-D4": 4.4, "LC-ωPBE-D3(BJ)": 2.7, "ωB97M-V in C-PCM": 3.1}}], "net_reaction": {"about": "That bond's reaction with the neutral reagent, between separate molecules in the continuum with no explicit water, each at 1 mol/L but for water, which is pure. Against eight measured equilibria, ωB97M-V's net reactions are 28 kJ/mol (109%) too favourable for the four in which HF replaces a borate's OH, and 6 (47%) off on average for the rest.", "smiles": "O + O[Si](O)(O)N[SiH3] >> N[SiH3] + O[Si](O)(O)O", "free_energy_at_25_C_kJ_per_mol": {"ωB97M-V": -37.4, "PBE0-D3(BJ)": -35.2, "r²SCAN-D4": -40.4, "LC-ωPBE-D3(BJ)": -33.6, "CCSD(T)": -36.3, "ωB97M-V in C-PCM": -41.5}, "energy_without_thermal_terms_by_ωB97M-V_kJ_per_mol": -22.4}, "starts_in_the_search": 9489, "series": ["Si–NHSiH₃, with NH₂ or OH on the centre, in which what changes is the number of OH groups on the centre", "Si–NHSiH₃, with OH or F on the centre, in which what changes is the number of F groups on the centre", "Si(OH)–NHSiH₃, with OH or NHSiH₃ on the centre, in which what changes is the number of NHSiH₃ groups on the centre", "Si(OH)₃ bound to N, in which what changes is the group that leaves", "Si(OH)₃ bound to SiH₃ through a bridge, in which what changes is the bridge", "Si(OH)₃–NHSiH₃ with each etchant"], "structures_ang": {"the separate cluster": ["O 0.000 -0.064 -2.437", "Si -0.489 0.270 -0.905", "O 0.130 1.678 -0.326", "O -2.114 0.338 -1.137", "N 0.019 -0.865 0.258", "Si 0.918 -0.615 1.723", "H 0.947 -0.204 -2.588", "H -0.049 2.507 -0.793", "H -2.675 0.465 -0.358", "H -0.240 -1.836 0.075", "H 2.266 -0.049 1.460", "H 1.068 -1.937 2.377", "H 0.219 0.311 2.650"], "the reactants' complex": ["O -0.922 -0.284 0.743", "Si -0.116 1.109 1.139", "O -0.968 2.281 0.383", "O 1.449 1.004 0.649", "N -0.018 1.412 2.812", "Si 1.364 1.687 3.825", "O 2.861 -1.259 1.494", "C -2.929 0.028 -3.673", "C -2.342 0.374 -2.338", "O -2.154 -0.675 -1.553", "O -2.051 1.519 -1.997", "O 1.723 0.369 -1.913", "O 0.572 -2.516 0.779", "O 0.467 -2.071 -1.969", "H -1.722 -0.436 -0.672", "H -1.385 2.032 -0.479", "H 1.592 0.818 -0.326", "H 1.448 -2.201 1.126", "H 0.859 2.039 5.174", "H 2.211 2.793 3.312", "H 2.230 0.483 3.936", "H 2.457 -0.393 1.257", "H 3.034 -1.198 2.446", "H -2.224 -0.624 -4.214", "H -3.860 -0.540 -3.532", "H -3.121 0.936 -4.256", "H -0.914 1.467 3.299", "H 1.270 -0.511 -1.985", "H 1.211 0.965 -2.481", "H -0.433 -1.144 0.847", "H 0.351 -3.323 1.267", "H -0.462 -1.806 -2.081", "H 0.522 -2.334 -1.022"], "saddle 1": ["O -0.601 -0.669 1.314", "Si -1.443 -0.919 -0.053", "O -2.515 -2.159 -0.143", "O -0.934 -0.286 -1.455", "N -2.748 0.354 0.367", "Si -3.399 0.385 2.064", "O 0.946 2.842 -1.225", "C 3.846 0.458 -1.139", "C 2.550 -0.306 -1.297", "O 2.476 -1.481 -0.828", "O 1.574 0.276 -1.863", "O 1.902 -1.460 1.891", "O -1.534 2.863 -0.058", "O 0.089 -2.606 -0.538", "H 0.299 -1.049 1.498", "H -2.316 1.295 0.174", "H 0.049 -0.161 -1.629", "H -3.522 0.274 -0.305", "H -3.512 -1.004 2.543", "H -2.457 1.183 2.867", "H -4.725 1.033 1.991", "H 1.236 1.941 -1.513", "H 0.969 3.384 -2.028", "H 4.706 -0.223 -1.083", "H 3.981 1.185 -1.951", "H 3.791 1.018 -0.189", "H -2.170 -3.009 -0.453", "H 1.992 -2.346 2.274", "H 2.276 -1.534 0.984", "H -0.637 2.833 -0.479", "H -1.397 3.315 0.789", "H 0.991 -2.204 -0.720", "H 0.238 -3.225 0.194"], "intermediate 1": ["O 2.297 2.115 -0.910", "Si 1.346 1.205 0.111", "O 0.072 1.881 0.903", "O 1.844 -0.328 0.477", "N 2.486 1.844 1.586", "Si 1.839 1.600 3.256", "O 1.420 -0.946 -3.029", "C -4.194 -0.227 0.006", "C -2.803 0.344 -0.156", "O -1.966 -0.353 -0.832", "O -2.510 1.454 0.353", "O 0.274 0.678 -1.307", "O -1.593 -3.013 -0.791", "O 1.081 -2.600 -0.911", "H 2.009 2.156 -1.833", "H -0.868 1.738 0.607", "H 1.509 -1.098 -0.036", "H 3.409 1.404 1.485", "H 1.004 2.769 3.587", "H 1.086 0.334 3.303", "H 3.007 1.532 4.163", "H 0.861 -1.184 -3.785", "H 1.351 -1.704 -2.397", "H -4.128 -1.242 0.427", "H -4.816 0.405 0.652", "H -4.665 -0.316 -0.986", "H 2.658 2.845 1.434", "H 0.699 0.115 -2.027", "H -0.662 0.256 -1.095", "H -1.848 -2.054 -0.782", "H -1.899 -3.365 0.058", "H 1.581 -3.403 -0.700", "H 0.120 -2.841 -0.830"], "saddle 2": ["O 2.242 2.137 -0.904", "Si 1.314 1.183 0.111", "O 0.078 1.852 0.985", "O 1.885 -0.331 0.482", "N 2.507 1.845 1.579", "Si 1.912 1.597 3.260", "O 1.391 -0.944 -3.039", "C -4.208 -0.208 -0.104", "C -2.826 0.383 -0.201", "O -1.965 -0.316 -0.878", "O -2.534 1.466 0.335", "O 0.220 0.658 -1.210", "O -1.565 -3.026 -0.736", "O 1.115 -2.614 -0.907", "H 1.931 2.173 -1.819", "H -0.853 1.739 0.674", "H 1.546 -1.103 -0.023", "H 3.428 1.411 1.447", "H 1.078 2.758 3.623", "H 1.169 0.327 3.337", "H 3.101 1.535 4.142", "H 0.818 -1.200 -3.778", "H 1.341 -1.693 -2.397", "H -4.143 -1.217 0.331", "H -4.865 0.421 0.509", "H -4.630 -0.314 -1.115", "H 2.664 2.847 1.416", "H 0.635 0.138 -1.950", "H -0.876 0.187 -1.013", "H -1.828 -2.076 -0.763", "H -1.856 -3.343 0.133", "H 1.618 -3.420 -0.717", "H 0.156 -2.854 -0.811"], "intermediate 2": ["O 2.121 1.967 -0.780", "Si 1.229 0.967 0.235", "O -0.013 1.591 1.149", "O 1.910 -0.492 0.655", "N 2.422 1.744 1.695", "Si 2.027 3.401 2.261", "O 1.307 -1.309 -2.892", "C -4.350 -0.523 0.001", "C -2.975 0.072 -0.076", "O -2.116 -0.639 -0.779", "O -2.662 1.135 0.463", "O 0.164 0.377 -1.023", "O -1.487 -3.342 -0.334", "O 1.176 -2.853 -0.636", "H 1.786 1.993 -1.687", "H -0.928 1.459 0.817", "H 1.594 -1.293 0.181", "H 2.379 1.088 2.483", "H 1.049 3.288 3.360", "H 3.278 4.016 2.768", "H 1.507 4.201 1.137", "H 2.222 -1.088 -3.123", "H 1.377 -1.981 -2.173", "H -4.283 -1.551 0.388", "H -5.000 0.083 0.643", "H -4.775 -0.582 -1.014", "H 3.389 1.687 1.357", "H 0.595 -0.134 -1.747", "H -1.167 -0.189 -0.845", "H -1.839 -2.444 -0.513", "H -1.859 -3.900 -1.035", "H 1.697 -3.639 -0.414", "H 0.225 -3.109 -0.520"], "saddle 3": ["O 2.383 1.935 -0.973", "Si 1.261 1.137 -0.048", "O -0.006 2.000 0.558", "O 1.817 -0.173 0.789", "N 2.316 2.223 1.767", "Si 1.327 2.192 3.233", "O 1.862 -1.573 -2.585", "C -4.252 -0.224 -0.817", "C -2.853 0.312 -0.777", "O -1.950 -0.500 -1.298", "O -2.554 1.409 -0.306", "O 0.428 0.397 -1.337", "O -1.457 -3.084 -0.244", "O 1.236 -2.697 -0.170", "H 3.103 2.398 -0.526", "H -0.891 1.797 0.177", "H 1.569 -1.061 0.439", "H 3.214 1.745 1.886", "H 0.601 0.910 3.331", "H 2.189 2.328 4.437", "H 0.393 3.336 3.189", "H 1.400 -2.008 -3.318", "H 1.697 -2.143 -1.797", "H -4.283 -1.199 -0.305", "H -4.949 0.475 -0.340", "H -4.545 -0.395 -1.864", "H 2.535 3.186 1.493", "H 0.945 -0.246 -1.883", "H -0.995 -0.100 -1.285", "H -1.751 -2.244 -0.654", "H -1.735 -3.776 -0.864", "H 0.267 -2.913 -0.172", "H 1.678 -3.441 0.266"], "the products' complex": ["O 1.246 -3.431 2.311", "Si 0.921 -1.910 1.780", "O 0.000 -1.924 0.421", "O 0.074 -1.281 3.021", "N -1.754 0.234 -0.078", "Si -3.340 0.475 0.771", "O 0.369 2.050 0.470", "C 1.882 0.788 -3.045", "C 1.721 -0.031 -1.784", "O 2.248 0.404 -0.714", "O 1.024 -1.090 -1.836", "O 2.305 -1.104 1.463", "O -1.524 -0.538 -2.801", "O -0.155 1.392 3.072", "H 1.696 -4.034 1.701", "H 0.448 -1.669 -0.448", "H -0.023 -0.291 3.057", "H -1.081 1.021 0.067", "H -3.033 0.559 2.210", "H -3.908 1.729 0.241", "H -4.166 -0.701 0.438", "H -1.237 -0.617 0.247", "H 1.122 1.562 0.062", "H 1.085 1.552 -3.051", "H 1.768 0.168 -3.944", "H 2.849 1.310 -3.055", "H -1.837 0.098 -1.113", "H 2.304 -0.532 0.639", "H 0.451 2.969 0.173", "H -1.466 0.150 -3.481", "H -0.589 -0.787 -2.612", "H 0.515 1.778 3.656", "H 0.085 1.700 2.164"]}, "run_times": ["search by a learned potential (OrbMol-v2) plus a model of solvation (33 atoms): 778 s on 32 vCPUs (AMD EPYC).", "convergence of saddles, with the descents to their ends, by B3LYP-D4 in C-PCM water, in PySCF, 4 runs (33 atoms): 810 to 1,118 s each on 16 vCPUs (AMD EPYC, Intel Xeon).", "relaxation of the lowest candidates by B3LYP-D4 in C-PCM water, in PySCF, 4 runs (33 atoms): 544 to 839 s each on 16 vCPUs (AMD EPYC).", "vibrations by B3LYP-D4 in C-PCM water, in PySCF, 7 runs (33 atoms): 871 to 1,529 s each on 32 vCPUs (AMD EPYC, Intel Xeon).", "def2-TZVPD single points in PySCF, in four functionals in SMD water, and in ωB97M-V also in C-PCM and a vacuum, 9 runs (33 atoms): 776 to 1,229 s each on 8 vCPUs (AMD EPYC, Intel Xeon).", "search by a learned potential (OrbMol-v2) plus a model of solvation, 2 runs (13 to 20 atoms): 157 to 767 s each on 16 vCPUs (AMD EPYC).", "relaxation of the lowest candidates by B3LYP-D4 in C-PCM water, in PySCF, 5 runs (3 to 20 atoms): 17 to 275 s each on 4 vCPUs (AMD EPYC, Intel Xeon).", "vibrations by B3LYP-D4 in C-PCM water, in PySCF, 4 runs (3 to 13 atoms): 7 to 272 s each on 4 vCPUs (AMD EPYC).", "vibrations by B3LYP-D4 in C-PCM water, in PySCF (20 atoms): 231 s on 16 vCPUs (AMD EPYC).", "search by a learned potential (OrbMol-v2) plus a model of solvation, 3 runs (3 to 9 atoms): 10 to 208 s each on 4 vCPUs (AMD EPYC).", "def2-TZVPD single points in PySCF, in four functionals in SMD water, and in ωB97M-V also in C-PCM and a vacuum, 5 runs (3 to 20 atoms): 18 to 510 s each on 4 vCPUs (AMD EPYC, Intel Xeon)."]}